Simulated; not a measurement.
{"material": "LiPd", "structure_type": "space group P-6m2", "space_group": "P-6m2 (187)", "method": "Plane-wave PAW DFT, on a perfect, fully ordered crystal. r²SCAN, PBEsol and RPBE each relaxed it at 0 K within its space group, and searched its primitive cell for a lower electronic or magnetic state. Each keeps its own lattice. The main method is r²SCAN, whose lattice and moments any further method takes, with no such search. Spin–orbit coupling is left out unless it's named. Each film or square line is a flawless single crystal at 295 K, with the bulk's bands, and with walls that are assumed to scatter every electron diffusely. Grain boundaries, liners, surface states and confinement are left out, so the narrowest widths only show that model's limit. It's solved in the relaxation-time approximation, in which each state takes the transport time of the nearest patch of the Fermi surface in the bulk's full Boltzmann solution for scattering by phonons. A mean is over 192 evenly spread orientations, as for long grains in series.", "lab_check": "This model passed its lab check on elemental metals' films. With diffuse faces the main method differed from 16 measured rises in resistivity of thin single-crystal films, of 6 elemental metals and nearly all from one laboratory, by 39% on average (12 too low), where our limit for passing is 50%, and gave about half of the one magnet's. It differed from 12 less certain values by a factor of 1.5 on average. An earlier study of this model missed a stricter limit on more films. Lines are unchecked. No compound has a firm check.", "conventional_cell_by_method": {"r²SCAN": {"a_A": 2.7716, "c_A": 4.1253}, "PBEsol": {"a_A": 2.7418, "c_A": 4.1452}, "RPBE": {"a_A": 2.8313, "c_A": 4.2143}}, "primitive_cell_in_r²SCAN": {"vectors_A": [[2.7716, 0.0, 0.0], [-1.3858, 2.4003, 0.0], [0.0, 0.0, 4.1253]], "fractional_sites": [["Li", 0.0, 0.0, 0.0], ["Pd", 0.3333, 0.6667, 0.5]]}, "largest_difference_from_a_fuller_solution_on_the_Cartesian_axes_at_5_to_20_nm_percent": {"r²SCAN": 4.7, "PBEsol": 3.5, "RPBE": 5.2, "r²SCAN with spin–orbit coupling": 4.7}, "widths_nm": [2, 3, 4, 5, 7, 10, 15, 20, 30, 50], "mean_resistivity_uohm_cm": {"r²SCAN": {"bulk": 4.47, "film": [39.4, 29.1, 23.7, 20.3, 16.3, 13.1, 10.4, 8.99, 7.52, 6.27], "line": [96.3, 66.0, 50.8, 41.7, 31.1, 23.2, 17.0, 13.8, 10.6, 8.07]}, "PBEsol": {"bulk": 4.86, "film": [37.2, 27.6, 22.6, 19.5, 15.7, 12.7, 10.3, 8.97, 7.61, 6.47], "line": [88.1, 60.6, 46.8, 38.5, 29.0, 21.8, 16.1, 13.3, 10.4, 8.07]}, "RPBE": {"bulk": 4.62, "film": [40.2, 29.7, 24.2, 20.7, 16.6, 13.3, 10.6, 9.18, 7.68, 6.43], "line": [97.3, 66.7, 51.4, 42.1, 31.5, 23.5, 17.2, 14.0, 10.8, 8.23]}, "r²SCAN with spin–orbit coupling": {"bulk": 4.55, "film": [39.8, 29.4, 24.0, 20.5, 16.5, 13.2, 10.5, 9.1, 7.61, 6.36], "line": [97.1, 66.5, 51.2, 42.0, 31.4, 23.4, 17.1, 13.9, 10.7, 8.17]}}, "least_and_most_of_the_orientations_tried_in_r²SCAN_uohm_cm": {"film": {"5 nm": [4.35, 43.3], "10 nm": [3.39, 27.3], "20 nm": [2.87, 18.4]}, "line": {"5 nm": [10.2, 95.8], "10 nm": [6.52, 51.6], "20 nm": [4.56, 29.4]}}, "by_top_face_in_r²SCAN_uohm_cm": {"(0001), with the current along [11-20]": {"film": {"5 nm": 4.35, "10 nm": 3.39, "20 nm": 2.87}, "line": {"5 nm": 10.3, "10 nm": 6.53, "20 nm": 4.57}}, "(0001), with the current at right angles to [11-20]": {"film": {"5 nm": 4.35, "10 nm": 3.39, "20 nm": 2.87}, "line": {"5 nm": 19.2, "10 nm": 10.6, "20 nm": 6.27}}, "(10-10), with the current along [-12-10]": {"film": {"5 nm": 7.36, "10 nm": 5.16, "20 nm": 3.91}, "line": {"5 nm": 10.2, "10 nm": 6.52, "20 nm": 4.56}}, "(10-10), with the current at right angles to [-12-10]": {"film": {"5 nm": 40.7, "10 nm": 26.3, "20 nm": 18.0}, "line": {"5 nm": 95.8, "10 nm": 51.6, "20 nm": 29.4}}, "(11-20), with the current along [0001]": {"film": {"5 nm": 43.3, "10 nm": 27.3, "20 nm": 18.4}, "line": {"5 nm": 95.7, "10 nm": 51.6, "20 nm": 29.4}}, "(11-20), with the current at right angles to [0001]": {"film": {"5 nm": 15.7, "10 nm": 9.03, "20 nm": 5.56}, "line": {"5 nm": 19.2, "10 nm": 10.6, "20 nm": 6.27}}, "(10-11), with the current along [-12-10]": {"film": {"5 nm": 6.99, "10 nm": 4.98, "20 nm": 3.81}, "line": {"5 nm": 10.3, "10 nm": 6.56, "20 nm": 4.6}}, "(10-11), with the current at right angles to [-12-10]": {"film": {"5 nm": 27.6, "10 nm": 18.8, "20 nm": 13.7}, "line": {"5 nm": 64.0, "10 nm": 36.0, "20 nm": 21.7}}}, "mean_resistivity_of_a_10_nm_line": {"range_across_methods_as_percent_of_their_mean": 7.4, "over_copper's_in_the_same_functional": {"r²SCAN": 2.86, "PBEsol": 2.71, "RPBE": 2.71, "r²SCAN with spin–orbit coupling": 2.88}}, "mean_resistivity_of_a_5_nm_line": {"range_across_methods_as_percent_of_their_mean": 8.8, "over_copper's_in_the_same_functional": {"r²SCAN": 2.87, "PBEsol": 2.68, "RPBE": 2.73, "r²SCAN with spin–orbit coupling": 2.89}}, "run_times": ["r²SCAN relaxation of the crystal, with a search for lower electronic states, in the DFT code (2 atoms): 35 s on 32 vCPUs (Intel Xeon).", "PBEsol relaxation of the crystal, with a search for lower electronic states, in the DFT code (2 atoms): 26 s on 32 vCPUs (Intel Xeon).", "RPBE relaxation of the crystal, with a search for lower electronic states, in the DFT code (2 atoms): 16 s on 32 vCPUs (AMD EPYC).", "r²SCAN phonons and phonon-limited resistivity, in the DFT code (2 atoms): 288 s on 32 vCPUs (AMD EPYC 9755).", "PBEsol phonons and phonon-limited resistivity, in the DFT code (2 atoms): 243 s on 32 vCPUs (Intel Xeon).", "RPBE phonons and phonon-limited resistivity, in the DFT code (2 atoms): 115 s on 32 vCPUs (AMD EPYC).", "r²SCAN with spin–orbit coupling phonons and phonon-limited resistivity, in the DFT code (2 atoms): 585 s on 32 vCPUs (AMD EPYC)."]}